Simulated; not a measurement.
{"material": "amorphous Al₀.₇Sc₀.₃O₁.₅ on GaN", "family": "amorphous insulators on GaN and silicon carbide", "design": {"channel": "GaN", "host": "Al", "guest": "Sc", "share": 0.3, "nitrogen": 0}, "what": "one cell of amorphous Al₀.₇Sc₀.₃O₁.₅", "formula": "Al32Sc14O69", "method": "Quenched from the melt with the learned potential PET-MAD, which also gave the vibrations, and relaxed with its cell in r²SCAN (our DFT code). The gap with vibrations is from one snapshot, so its difference from the gap at rest is noisy. A gap is at Γ. It passes over one filled level for every 20 anions, and up to as many empty ones that are spread over fewer than ten atoms. Our DFT code is version 0.2.0, and VASP is version 6.6.1, in our patched build r10. PET-MAD gives forces in two ways, as the gradient of its energy and by a quicker direct prediction, which needn't agree with it. This cell was quenched with the gradient, and the glasses in the method's own check against measurements with the direct forces. The optical permittivity is from r²SCAN in VASP.", "check_against_measurements": {"summary": "Barriers for holes were compared with 18 photoemission values from three groups, mostly of simple oxides on GaN. A change of insulator within one group's values was 0.63 eV off, against 1.03 eV for predicting no change, but among the metal oxides alone it was hardly better than predicting no change. Barriers for electrons failed the same check (1.6 eV off, no better than no change), and oxynitrides, the interface's own dipole and the other properties are unchecked.", "properties": {"barrier for holes": {"bar": "missed, with an error in a change of 0.63 eV, where 0.5 was allowed and predicting no change gives 1.03", "least_change_taken_as_resolved": "0.65 eV"}}, "failed": {"barrier for electrons": "an error in a change of 1.63 eV, against a bar of 0.50 and 1.60 for predicting no change"}}, "known_limit": "Against 12 measured cases on GaN and SiC, ten of this method's conduction edges were within about 0.8 eV, as often high as low. MgO's was about 3 eV too low, and that of an oxide of Al and Ti 1.5 eV too high. So a change in the barrier for electrons between insulators was no better than predicting none.", "caveats": ["By our own rule, a cell is partly crystallised if its cations' strongest Bragg peak is over half a perfect crystal's. Glassy ones have 0.15 to 0.4 of it, and some lie between.", "The hybrid's gaps of these glasses can miss those of real films by about 2 eV either way. Silica's is 9.9 eV against a measured 8.9 (Afanas'ev and Stesmans, 2000), and MgO's barriers on GaN are 2.3 eV for holes and 0.1 for electrons, against a measured 1.2 and 2.8 (Supardan and colleagues, 2019)."], "quench_ps": 13.8, "partly_crystallised": false, "density_g_cm3": 3.227, "optical_permittivity_zz": 3.143, "gap_ev": {"r2scan": 4.306, "hse06": 5.453, "dielectric_dependent_pbe0": 6.878, "dielectric_dependent_pbe0_with_vibrations": 6.535}, "cations": {"Al": {"anions_around": 4.5, "median_bond_angstrom": 1.803}, "Sc": {"anions_around": 5.786, "median_bond_angstrom": 2.112}}, "largest_force_left_ev_angstrom": 0.055, "structure_from_learned_potential": {"lattice_angstrom": [[11.018, 0.0, 0.0], [0.0, 11.018, 0.0], [0.0, 0.0, 11.018]], "sites_fractional": [["Al", 0.0014, 0.4079, 0.5662], ["O", 0.6922, 0.3971, 0.2572], ["O", 0.2031, 0.8041, 0.5793], ["O", 0.0846, 0.4904, 0.6675], ["O", 0.4103, 0.3763, 0.055], ["O", 0.3149, 0.7231, 0.3412], ["Al", 0.6522, 0.6244, 0.8125], ["Al", 0.8474, 0.3554, 0.2336], ["O", 0.2348, 0.8615, 0.8358], ["Sc", 0.479, 0.4151, 0.8717], ["O", 0.6257, 0.3148, 0.961], ["O", 0.0653, 0.1154, 0.4734], ["Sc", 0.5788, 0.885, 0.2267], ["Sc", 0.1573, 0.9377, 0.6997], ["Sc", 0.7679, 0.9262, 0.4329], ["O", 0.7165, 0.6716, 0.6561], ["O", 0.8617, 0.3459, 0.0725], ["Sc", 0.1633, 0.7878, 0.2319], ["O", 0.4835, 0.9231, 0.7218], ["O", 0.9873, 0.4287, 0.2347], ["Al", 0.0068, 0.4229, 0.0589], ["Al", 0.4256, 0.2531, 0.4818], ["O", 0.8606, 0.2433, 0.3497], ["O", 0.8302, 0.6239, 0.2578], ["Al", 0.2809, 0.4497, 0.1088], ["Al", 0.6506, 0.9093, 0.724], ["O", 0.9096, 0.0003, 0.3323], ["O", 0.9808, 0.8113, 0.1826], ["O", 0.2086, 0.7989, 0.0724], ["O", 0.3912, 0.9181, 0.4766], ["O", 0.7231, 0.8881, 0.1195], ["O", 0.8868, 0.1917, 0.8526], ["O", 0.1501, 0.2081, 0.287], ["O", 0.1611, 0.278, 0.7881], ["Al", 0.4113, 0.5271, 0.6243], ["Al", 0.3938, 0.8901, 0.8512], ["O", 0.6539, 0.0198, 0.3288], ["O", 0.8702, 0.7646, 0.4862], ["O", 0.5209, 0.1453, 0.5705], ["Al", 0.8924, 0.6258, 0.4076], ["Al", 0.9132, 0.6789, 0.1296], ["O", 0.7069, 0.3117, 0.7309], ["Sc", 0.5612, 0.1472, 0.904], ["O", 0.8846, 0.5041, 0.5181], ["O", 0.456, 0.4152, 0.5115], ["O", 0.658, 0.5617, 0.4554], ["Al", 0.2442, 0.7156, 0.9427], ["Al", 0.4672, 0.6547, 0.0245], ["O", 0.4065, 0.7444, 0.9096], ["O", 0.0569, 0.617, 0.3929], ["Al", 0.4277, 0.0131, 0.6016], ["Al", 0.4046, 0.058, 0.0891], ["Al", 0.1003, 0.471, 0.3315], ["Sc", 0.6804, 0.1886, 0.3749], ["O", 0.985, 0.7137, 0.7101], ["Al", 0.7535, 0.8345, 0.9716], ["O", 0.4127, 0.9649, 0.2182], ["O", 0.4876, 0.518, 0.2981], ["Al", 0.8661, 0.032, 0.8102], ["Al", 0.6713, 0.1898, 0.6351], ["Al", 0.2988, 0.2231, 0.7229], ["O", 0.9507, 0.2684, 0.6199], ["Al", 0.1521, 0.1965, 0.1284], ["O", 0.5715, 0.5656, 0.9446], ["O", 0.5168, 0.2734, 0.3401], ["O", 0.6477, 0.8737, 0.5666], ["O", 0.5539, 0.5192, 0.7187], ["O", 0.177, 0.9525, 0.3134], ["O", 0.4343, 0.2381, 0.8106], ["O", 0.1559, 0.6079, 0.8607], ["O", 0.3293, 0.1394, 0.4113], ["O", 0.8387, 0.7023, 0.9893], ["O", 0.4555, 0.9955, 0.9508], ["O", 0.7895, 0.5259, 0.8135], ["O", 0.1534, 0.3533, 0.0731], ["O", 0.8216, 0.9052, 0.7144], ["Al", 0.6192, 0.7155, 0.5216], ["O", 0.2461, 0.4819, 0.2668], ["Sc", 0.9639, 0.6066, 0.8704], ["Sc", 0.6422, 0.6182, 0.2649], ["Sc", 0.1107, 0.65, 0.5802], ["O", 0.8543, 0.9582, 0.9501], ["O", 0.7758, 0.1056, 0.5316], ["Sc", 0.7983, 0.3499, 0.8912], ["Sc", 0.8977, 0.9668, 0.1408], ["O", 0.6752, 0.3218, 0.5077], ["O", 0.1008, 0.3678, 0.4506], ["O", 0.6776, 0.0715, 0.7675], ["O", 0.0198, 0.0502, 0.7424], ["O", 0.3196, 0.5891, 0.0443], ["O", 0.2854, 0.2745, 0.5716], ["O", 0.4657, 0.6856, 0.5641], ["O", 0.2821, 0.5776, 0.5181], ["Al", 0.1867, 0.2242, 0.4459], ["Al", 0.1649, 0.4524, 0.8007], ["O", 0.0262, 0.0934, 0.1428], ["O", 0.0176, 0.5824, 0.0617], ["Sc", 0.5515, 0.3164, 0.1408], ["O", 0.2742, 0.1317, 0.0653], ["Al", 0.327, 0.9951, 0.3481], ["O", 0.2925, 0.0622, 0.6819], ["Al", 0.9165, 0.173, 0.4871], ["Al", 0.3381, 0.7634, 0.4983], ["Al", 0.8506, 0.7648, 0.6465], ["Al", 0.5809, 0.4211, 0.4025], ["O", 0.6545, 0.7947, 0.8507], ["O", 0.3279, 0.4617, 0.7586], ["O", 0.6408, 0.775, 0.3629], ["O", 0.5462, 0.7165, 0.1453], ["Al", 0.3478, 0.5657, 0.3622], ["Sc", 0.7202, 0.467, 0.6254], ["O", 0.0024, 0.4225, 0.8884], ["Al", 0.0163, 0.2118, 0.7618], ["Al", 0.0596, 0.066, 0.3099], ["O", 0.5412, 0.1453, 0.0977]]}, "structure_after_r2scan": {"lattice_angstrom": [[11.08, -0.124, 0.034], [-0.124, 11.096, -0.003], [0.034, -0.003, 10.869]], "sites_fractional": [["Al", 0.9976, 0.4033, 0.5607], ["O", 0.6905, 0.4074, 0.2552], ["O", 0.2116, 0.8003, 0.5877], ["O", 0.0793, 0.4853, 0.6662], ["O", 0.4095, 0.3758, 0.0573], ["O", 0.3167, 0.7263, 0.3445], ["Al", 0.6548, 0.6238, 0.8145], ["Al", 0.8437, 0.3616, 0.2341], ["O", 0.2351, 0.8635, 0.8438], ["Sc", 0.4766, 0.416, 0.8718], ["O", 0.6244, 0.3188, 0.9593], ["O", 0.0673, 0.1189, 0.4717], ["Sc", 0.5737, 0.8806, 0.2279], ["Sc", 0.1568, 0.9339, 0.7058], ["Sc", 0.7642, 0.9249, 0.4338], ["O", 0.7192, 0.6705, 0.658], ["O", 0.8598, 0.3487, 0.072], ["Sc", 0.1605, 0.7845, 0.2394], ["O", 0.4831, 0.9239, 0.7229], ["O", 0.9864, 0.4315, 0.2354], ["Al", 0.0067, 0.4247, 0.0596], ["Al", 0.4259, 0.2526, 0.4837], ["O", 0.8527, 0.2431, 0.3426], ["O", 0.8308, 0.6251, 0.2573], ["Al", 0.2805, 0.4483, 0.1061], ["Al", 0.6497, 0.9099, 0.7263], ["O", 0.9113, 0.0095, 0.3411], ["O", 0.9807, 0.8143, 0.1863], ["O", 0.2103, 0.7846, 0.0788], ["O", 0.3942, 0.9203, 0.4778], ["O", 0.7246, 0.8802, 0.1256], ["O", 0.8868, 0.1917, 0.8482], ["O", 0.1554, 0.2086, 0.2829], ["O", 0.1579, 0.2766, 0.7866], ["Al", 0.4113, 0.5242, 0.6245], ["Al", 0.3938, 0.8915, 0.8545], ["O", 0.654, 0.0159, 0.3267], ["O", 0.867, 0.7656, 0.4839], ["O", 0.5217, 0.1453, 0.5703], ["Al", 0.8944, 0.6276, 0.4077], ["Al", 0.9145, 0.6822, 0.1281], ["O", 0.7067, 0.3116, 0.7306], ["Sc", 0.5602, 0.1513, 0.9022], ["O", 0.8853, 0.5027, 0.5145], ["O", 0.4617, 0.4103, 0.5187], ["O", 0.6589, 0.5611, 0.457], ["Al", 0.2451, 0.7115, 0.9415], ["Al", 0.466, 0.654, 0.0214], ["O", 0.407, 0.7458, 0.9084], ["O", 0.0593, 0.6218, 0.3927], ["Al", 0.4269, 0.015, 0.605], ["Al", 0.405, 0.0619, 0.0907], ["Al", 0.1007, 0.4759, 0.3309], ["Sc", 0.6747, 0.1852, 0.3734], ["O", 0.9856, 0.717, 0.7071], ["Al", 0.7544, 0.8342, 0.9734], ["O", 0.4125, 0.9669, 0.2188], ["O", 0.486, 0.5182, 0.3022], ["Al", 0.8674, 0.0322, 0.8112], ["Al", 0.673, 0.1898, 0.634], ["Al", 0.2958, 0.2219, 0.7247], ["O", 0.9479, 0.2625, 0.612], ["Al", 0.1538, 0.1961, 0.123], ["O", 0.5732, 0.5661, 0.9481], ["O", 0.5172, 0.274, 0.3396], ["O", 0.6479, 0.8694, 0.5688], ["O", 0.5541, 0.519, 0.7209], ["O", 0.1777, 0.9512, 0.3169], ["O", 0.4319, 0.2395, 0.8103], ["O", 0.1558, 0.6112, 0.8491], ["O", 0.3292, 0.1398, 0.4112], ["O", 0.8427, 0.7068, 0.9859], ["O", 0.4578, 0.9973, 0.9531], ["O", 0.7905, 0.5255, 0.8155], ["O", 0.1517, 0.3533, 0.0705], ["O", 0.8212, 0.9066, 0.7146], ["Al", 0.6206, 0.7123, 0.5237], ["O", 0.2442, 0.4899, 0.2622], ["Sc", 0.9641, 0.6067, 0.8679], ["Sc", 0.6418, 0.6176, 0.263], ["Sc", 0.1169, 0.6462, 0.5872], ["O", 0.8518, 0.9618, 0.9542], ["O", 0.7715, 0.1042, 0.529], ["Sc", 0.7994, 0.35, 0.8896], ["Sc", 0.8964, 0.9668, 0.1453], ["O", 0.6774, 0.3215, 0.5054], ["O", 0.1031, 0.3697, 0.4474], ["O", 0.6759, 0.0716, 0.7677], ["O", 0.0209, 0.0477, 0.743], ["O", 0.3197, 0.5819, 0.0312], ["O", 0.2849, 0.2739, 0.5722], ["O", 0.4667, 0.6836, 0.5665], ["O", 0.2836, 0.5718, 0.5178], ["Al", 0.188, 0.2273, 0.4441], ["Al", 0.1615, 0.4505, 0.8], ["O", 0.0302, 0.089, 0.1409], ["O", 0.0159, 0.5845, 0.0603], ["Sc", 0.5526, 0.3217, 0.1395], ["O", 0.2763, 0.1329, 0.061], ["Al", 0.3273, 0.9955, 0.3505], ["O", 0.2919, 0.0614, 0.6844], ["Al", 0.9142, 0.1629, 0.4741], ["Al", 0.3444, 0.7659, 0.5025], ["Al", 0.8513, 0.7673, 0.6464], ["Al", 0.5811, 0.4206, 0.4034], ["O", 0.6543, 0.7945, 0.8526], ["O", 0.3255, 0.4609, 0.7599], ["O", 0.6385, 0.7722, 0.3635], ["O", 0.5392, 0.7143, 0.1477], ["Al", 0.3473, 0.5704, 0.3601], ["Sc", 0.7191, 0.4663, 0.6245], ["O", 0.0043, 0.4252, 0.8884], ["Al", 0.0154, 0.2083, 0.754], ["Al", 0.0662, 0.0653, 0.3092], ["O", 0.5411, 0.1506, 0.0986]]}, "run_times": ["r²SCAN and HSE06 on the channel's crystal in our DFT code (4 atoms): 11 s on 16 vCPUs (Intel Xeon).", "melt and quench of the insulator on the channel with PET-MAD, 10 runs (302 atoms): 669 to 1,725 s each on 16 vCPUs (AMD EPYC, Intel Xeon).", "r²SCAN relaxation of the stack in our DFT code, 10 runs (392 atoms): 335 to 822 s each on 16 vCPUs (AMD EPYC, Intel Xeon).", "melt, quench and vibrations of the glass with PET-MAD, on its energy's gradient, 6 runs (115 atoms): 3,943 to 4,009 s each on 4 vCPUs (AMD EPYC).", "r²SCAN relaxation of the glass in our DFT code, 6 runs (115 atoms): 74 to 357 s each on 16 vCPUs (AMD EPYC, Intel Xeon).", "levels of the glass in our DFT code, once with HSE06 and twice with dielectric-dependent PBE0, 6 runs (115 atoms): 177 to 557 s each on 16 vCPUs (AMD EPYC, Intel Xeon)."]}